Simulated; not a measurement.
{"formula": "Ti2Mn2C3", "space_group": "C2/m", "property": "magnetocrystalline anisotropy and orbital moments", "method": {"name": "r²SCAN with spin–orbit coupling, in the projected form, by second variation, summed by tetrahedra", "program": "dft", "known_error": "On 20 ferromagnetic metals in our tests, given their measured structures and orders, it had the measured easy direction for 16 and the anisotropy constant within a factor of two for 10, but another order can reverse its sign. r²SCAN has no unique form for spins that can tilt. On 60 random magnets with small cells, in the DFT code but with smearing, older PAW data and coarser k-meshes, the spin–orbit part in its multicollinear form, which we trust less, differed from the projected form's by a median of 21%, and had the other sign for 6. In the projected form, second variation came within 10% of self-consistent runs for 56 of the 58 of those that had both."}, "notes": ["These values belong to the calculated collinear order, which may well not be the real one, and another order would have others.", "In the calculated order, spins are opposed in half of the Mn–Mn pairs at 2.81 Å and in all at 3.00 Å. The real crystal's pattern can be another.", "The anisotropy is for 0 K, and includes the dipolar energy.", "An element's sites are numbered as they come in the structure.", "The remaining notes are on the crystal's structure and ground state.", "r²SCAN can give a metal moments that are too large, or that the real one lacks, and can choose the wrong order."], "caution": "The crystal's structure or ground state is in some doubt; see the notes after the results.", "values": {"anisotropy_constant_MJ_per_m3": 0.43, "anisotropy_energy_meV_per_magnetic_atom": 0.1, "easy_axis": "[0.64 1 −0.68]", "hard_axis": "[0.44 −0.73 1]", "direction_is_clear_of_the_k_point_error": true}, "structure": {"cell": {"a": 10.034, "b": 3.005, "c": 5.054, "beta": 103.86}, "sites": [["Ti", "4i", 0.3787, 0, 0.1326], ["Mn", "4i", 0.1377, 0, 0.3551], ["C", "2a", 0, 0, 0], ["C", "4i", 0.2476, 0, 0.7423]], "relaxed_in": "r²SCAN", "starting_structure": "a calculated one from the Alexandria database"}, "ground_state": {"method": "r²SCAN", "program": "dft", "energy_above_hull_meV_per_atom": 54, "magnetic_order": "antiferromagnetic"}, "notes_on_the_results": {"notes": ["Spin–orbit coupling is added to the collinear state by second variation. In r²SCAN the spin moments within atomic spheres are Mn ±2.50, C2 ±0.03 μB.", "The easiest direction is [0.64 1 −0.68]. Spins along [−0.01 1 0.34] cost 0.100 meV per magnetic atom more, and along [0.44 −0.73 1], the hardest, 0.113. The barrier between the first two is K = 0.43 MJ/m³. The order has less symmetry than the crystal, and this is for the domain whose spins are reversed by the shortest step along [110] and kept by that along [1 −1 0].", "In meV per magnetic atom, the energy along [−0.01 1 0.34] less that along [0.64 1 −0.68] is made of +0.085 from spin–orbit coupling in second variation with smearing, +0.000 from removing the smearing and +0.015 from the dipolar fields between the atoms (without a sample's shape). Half the change in each element's spin–orbit energy is Ti +0.003, Mn +0.081, C +0.000. That splits what two elements cause together equally between them, and would add up to the first part if second order were exact.", "Orbital moments projected on orthogonalised (Löwdin) atomic orbitals are all under 0.002 μB.", "The dipolar part is summed over the spin density of the run without spin–orbit coupling. It leaves out each atom's field on itself, taking an atom to be all the points that lie nearest to it. With touching spheres as the atoms, it would be +0.020 meV per magnetic atom, in place of +0.015.", "In its projected form, r²SCAN sees the spin density only along the direction that is being tested, so a tilt of the spins away from that direction has no exchange field.", "The finest k-mesh has 2,240 points. The directions' energies are summed on it by tetrahedra, which have no smearing but converge more slowly with the k-mesh. The density, the spin and orbital moments and the elements' shares have a Gaussian smearing of 0.1 eV. The PAW data and the cutoff, of 528 eV, are the defaults of the DFT code.", "The remaining notes are on the crystal's structure and ground state.", "In its magnetic order, a distortion strains the crystal by up to 0.6% and shifts atoms by up to 0.04 Å, which is averaged out in the structure that is given."]}, "run_times": {"this_property": ["r²SCAN single point (14 atoms, 280 k-points, spin-polarised): 62 s on 8 vCPUs (Intel Xeon).", "NumPy and SciPy, dipolar sum over the spin density: 8 s on 8 vCPUs (Intel Xeon).", "r²SCAN single point with force-theorem magnetic anisotropy, continued from the converged state (14 atoms, 280 k-points, 2,240-point k-mesh for the non-self-consistent bands, spin-polarised): 18 min on 8 vCPUs (Intel Xeon).", "Together these used 2.5 vCPU-hours."]}}